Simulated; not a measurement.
{"reaction": "[Fe(NH₂OH)(H₂O)₅]³⁺ + NH₂OH ⇌ [Fe(NH₂OH)₂(H₂O)₄]³⁺ + H₂O", "what": "Binding of NH₂OH, to give Fe(III) with 2 × hydroxylamine, at a net charge of +3", "ligand": {"name": "hydroxylamine", "as_a_neutral_molecule": "NH₂OH", "SMILES_without_its_movable_protons,_and_with_its_donors_numbered": "[NH2:1][O-:2]"}, "about": "An equilibrium in water at 25 °C and infinite dilution, of the sort that decides what wet etches, cleans and polishes dissolve and keep in solution. A complex here has one central atom, and is given in its lowest form found, with whatever number of bound waters that has. Ions and ligands are crossed to fill series, so many of these species would really precipitate, polymerise or react further, or form too slowly to be seen, and none of that is considered.", "series": ["Binding of NH₂OH, to give M(III) with 2 × hydroxylamine, at a net charge of +3", "Binding of L, with a charge of 0, to give Fe(III) with 2 × L, at a net charge of +3", "Binding of NH₂OH, to give Fe(III) with n × hydroxylamine, at a net charge of +3"], "method": {"solvent": "There are two models of the water, both inside a continuum. The fuller one gives each solute 12 explicit outer waters, beyond any that are bound to its centre. The other has no outer waters. The continuum has no hydrogen bonds, and hydrates small or highly charged ions too weakly, so without outer waters a reaction that neutralises charge is often too favourable by many powers of ten.", "structures": "The learned potential OrbMol-v2, with a cheap continuum and corrections from DFT, searched the number of bound waters, the donors, the protons' places, the shape and the conformation. The lowest forms were then relaxed in B3LYP-D4 by PySCF, in C-PCM water with SMD's radii, with def2-SVP on H to F, def2-TZVP on heavier atoms (less the main groups' f functions), and diffuse functions on N, chalcogens and halogens. They were ranked by their free energy in ωB97M-V, the main method, less 8 kJ/mol for each bound water, which is our estimate of its gain from outer waters. The lowest was given outer waters, as were any close second and any likely form with one or two more bound waters, which may last only among outer ones. The lowest of those was then taken, by that method and the potential's vibrations, or by DFT's own where those were in doubt. It's used in every method. The model with no outer waters uses the form from which that cluster was begun, which needn't be its own lowest. Except under its clusters, a species is described below as it is with no outer waters.", "outer_waters": "The learned potential searched about 250 arrangements of the outer waters on that form, and B3LYP-D4 relaxed the whole of the likeliest cluster in which the solute keeps its protons and ligands. Its vibrations are from one-sided differences of DFT's forces, less the potential's estimate of their anharmonic error. A solute X has the chemical potential of X(H₂O)₁₂, less that of (H₂O)₁₂ at a twelfth of the liquid's concentration. One minimum so stands for the liquid's many arrangements. Bound waters may come off as it relaxes, which leaves more than 12 outer ones, and those further ones are subtracted at water's own chemical potential. The solute's conformation isn't searched again among the waters, so it may keep an inner hydrogen bond that they would really open. A free ligand, or an ion with only water's ligands, usually has the mean of two or three independent searches. Any CCSD(T) value with outer waters is ωB97M-V's, plus what CCSD(T) changes in the reaction without them, in which each proton is for this counted as H₃O⁺ less H₂O. There is none if a species has another form among the waters.", "free_energies": "All methods share the terms for nuclear motion: a rigid rotor with B3LYP-D4's unscaled harmonic vibrations, from differences of its forces, with Grimme's free-rotor entropy for modes under about 100 cm⁻¹. Small imaginary wavenumbers, which waters' nearly free turns often give, count as real. The terms include the spin's multiplicity and the symmetry number, which for a complex and its clusters is that of its donors on the nearest ideal polyhedron, halved if it's chiral and its ligand isn't. A linear complex has the whole molecule's, if that is larger. Other forms, conformers and orbital degeneracy aren't counted. Solutes are at 1 mol/L, and water is the pure liquid.", "stand_ins": "So it searched again, with a closed-shell element standing in for the centre, for the forms of [Fe(NH₂OH)(H₂O)₅]³⁺, and for the forms of [Fe(NH₂OH)₂(H₂O)₄]³⁺. DFT relaxed both results with the real element, and the second was taken if it was clearly lower or a new form.", "energies": "Final energies are single points by PySCF, in the def2-TZVPD basis with density fitting, in SMD's continuum of water at 25 °C, with SMD18's radii for Br and I and at least 2 Å for each metal. Elements past Kr have def2's scalar-relativistic core potentials, and there is no other relativity, no spin–orbit coupling and no counterpoise correction. The second continuum is C-PCM, with 1.2 times the van der Waals radii (1.32 Å for H, and at least 2.4 Å for metals) and no surface tensions. The values in a vacuum are on the same structures. There most ions with two or more negative charges don't bind their last electrons, which only the basis holds in. Open shells are unrestricted. Several fillings of the centre's open shell were tried where its levels lie close.", "water": "With outer waters, a water molecule's chemical potential is the step from (H₂O)₁₂ to (H₂O)₁₃, by the means of about 16 searches of each. Without them, it's that of one molecule in the continuum, at 55.34 mol/L.", "properties": "Charges, spins and Wiberg's bond orders are of ωB97M-V's orbitals in SMD, in intrinsic atomic orbitals that are built on the free atoms' Hartree–Fock orbitals. The frontier levels are that calculation's too, where the lowest empty one is often a diffuse state, and the dipole is about the centre of mass.", "tests": "Of 464 species that were searched again with twice the starts, 13 came out over 14 kJ/mol lower with outer waters, which is 2.5 powers of ten in a constant, and 13 as much higher. The largest fall was 25 kJ/mol. Of 925 searches of outer waters on ions that had several, 1 ended over 25 kJ/mol above their middle one, or the lower of two. Such a stray is left out, but wouldn't be noticed in a complex with a ligand, which nearly always has only one. In 189 reactions with no outer waters, ωB97M-V/def2-QZVPPD was 2.9 kJ/mol from the main method on average (4.2% of their free energies' mean size). In 189 reactions with no outer waters, ωB97M-V by Psi4 was 0.9 kJ/mol from the main method on average (1.3% of their free energies' mean size).", "runs": "The runs below include those on rival forms, whose warnings needn't apply to the forms that are used."}, "results": [{"model": "with 12 outer waters", "equation": "[Fe(NH₂OH)(H₂O)₅]³⁺ + NH₂OH ⇌ [Fe(NH₂OH)₂(H₂O)₄]³⁺ + H₂O", "known_error": "Against 553 binding constants that were measured, or follow from measured constants, ωB97M-V's values with 12 outer waters were 2.5 powers of ten off on average (50% of their mean size), with a mean error of +1.8. The other methods' average misses were: PBE0-D3(BJ) 3.3, r²SCAN-D4 2.9, CCSD(T) 2.5 (on 131). Between like-charged cases that differ only in the ion or the ligand, the 2741 changes were off by 67% of their measured mean size, and 92% of the 1754 of a power of ten or more had the right sign. Within one oxidation state, the 2708 changes were off by 67% of their measured mean size, and 92% of the 1736 of a power of ten or more had the right sign. The check of ωB97M-V, whose marks were 2 powers of ten, 50% and 85%, was missed. For the 270 with a ligand that we class, like this one, as binding by one donor, the mean error was +0.3, with a standard deviation of 1.9. For the 19 with this ion, the mean error was +2.4, with a standard deviation of 4.2. Too few have this case's charges or this ligand to give an error for those.", "scatter": "Independent searches of one solute's outer waters scatter by about 6 kJ/mol, which here is a standard deviation of about 1.5 in the value.", "log₁₀ K of binding": {"ωB97M-V": 2.0, "PBE0-D3(BJ)": 2.6, "r²SCAN-D4": 3.0}, "agreement": "The 3 methods agree in sign, and span 1.0, or 50% of ωB97M-V's value. They share the structures and the model of the water, whose errors aren't in that spread."}, {"model": "with no outer waters", "equation": "[Fe(NH₂OH)(H₂O)₅]³⁺ + NH₂OH ⇌ [Fe(NH₂OH)₂(H₂O)₄]³⁺ + H₂O", "known_error": "Against 553 binding constants that were measured, or follow from measured constants, ωB97M-V's values with no outer waters were 9.3 powers of ten off on average (185% of their mean size), with a mean error of +9.3. The other methods' average misses were: PBE0-D3(BJ) 10.0, r²SCAN-D4 10.1, LC-ωPBE-D3(BJ) 10.4, CCSD(T) 9.1 (on 188). Between like-charged cases that differ only in the ion or the ligand, the 2741 changes were off by 121% of their measured mean size, and 93% of the 1754 of a power of ten or more had the right sign. Within one oxidation state, the 2708 changes were off by 120% of their measured mean size, and 93% of the 1736 of a power of ten or more had the right sign. The check of ωB97M-V, whose marks were 2 powers of ten, 50% and 85%, was missed. For the 270 with a ligand that we class, like this one, as binding by one donor, the mean error was +6.9, with a standard deviation of 5.1. For the 19 with this ion, the mean error was +18.2, with a standard deviation of 9.7. Too few have this case's charges or this ligand to give an error for those.", "log₁₀ K of binding": {"ωB97M-V": 6.1, "PBE0-D3(BJ)": 7.2, "r²SCAN-D4": 7.8, "LC-ωPBE-D3(BJ)": 7.1}, "agreement": "The 4 methods agree in sign, and span 1.7, or 28% of ωB97M-V's value. They share the structures and the model of the water, whose errors aren't in that spread.", "in_another_continuum": {"ωB97M-V in C-PCM": 7.9}}], "free_energy's_parts_kJ_per_mol": {"ωB97M-V energy in a vacuum": -108.1, "ωB97M-V SMD solvation": 54.2, "B3LYP-D4 nuclear motion, with spin and symmetry": 19.1, "total with no outer waters": -34.9, "ωB97M-V change to the model with outer waters": 23.2, "total with 12 outer waters": -11.7}, "species": [{"species": "[Fe(NH₂OH)(H₂O)₅]³⁺", "spin": "sextet", "spins_tried": ["sextet"], "ωB97M-V_⟨S²⟩": 8.756, "coordination_number": 6, "shape": "octahedral", "opposite_each_other": ["H₂O and H₂O", "H₂O and H₂O", "H₂O and O on N of NH₂OH"], "bonds_to_the_centre": [{"donor": "O on N of NH₂OH", "B3LYP-D4_lengths_Å": [1.902], "ωB97M-V_bond_orders": [0.54]}, {"donor": "H₂O", "B3LYP-D4_lengths_Å": [2.05, 2.055, 2.057, 2.088, 2.097], "ωB97M-V_bond_orders": [0.24, 0.25, 0.24, 0.21, 0.22]}], "ωB97M-V_charges_e": {"Fe": 1.95, "NH₂OH": 0.32, "H₂O, on average": 0.15}, "ωB97M-V_spin_on_the_centre": 4.35, "the_ligands'_movable_protons_are_on": {"amine N": 1}, "most_positive_proton": {"on": "O", "ωB97M-V_charge_e": 0.455, "B3LYP-D4_bond_length_Å": 0.974}, "ωB97M-V_levels_eV": {"highest filled": -11.829, "lowest empty": -2.167}, "ωB97M-V_dipole_D": 2.73, "ωB97M-V_SMD_solvation_energy_kJ_per_mol": -1862.5, "B3LYP-D4_zero_point_energy_kJ_per_mol": 441.1, "symmetry_number": 4, "searched": {"relaxations by the learned potential": 704, "constitutions ranked by DFT": 56, "forms that DFT began to relax": 12}, "other_forms": [{"form": "[Fe(NH₂OH)(H₂O)₆]³⁺", "spin": "sextet", "shape": "capped octahedral", "donors": {"O on N of NH₂OH": 1, "H₂O": 6}, "the_ligands'_movable_protons_are_on": {"amine N": 1}, "free_energy_above_it_with_no_outer_waters_kJ_per_mol": {"ωB97M-V": 42.2, "PBE0-D3(BJ)": 47.9, "r²SCAN-D4": 35.8, "LC-ωPBE-D3(BJ)": 51.4}}], "its_clusters_with_outer_waters": [{"hydrogen_bonds_given_to_the_outer_waters": 11, "hydrogen_bonds_taken_from_them": 1, "ωB97M-V_charge_on_them_e": 0.9, "B3LYP-D4_bonds_to_the_centre_Å": {"O on N of NH₂OH": [1.968], "H₂O": [2.029, 2.049, 2.051, 2.058, 2.062]}, "ωB97M-V_chemical_potential_less_that_with_no_outer_waters_kJ_per_mol": -85.7}]}, {"species": "NH₂OH", "spin": "singlet", "the_ligands'_movable_protons_are_on": {"O on N": 1}, "most_positive_proton": {"on": "O", "ωB97M-V_charge_e": 0.421, "B3LYP-D4_bond_length_Å": 0.969}, "ωB97M-V_most_negative_donor's_charge_e": -0.55, "ωB97M-V_levels_eV": {"highest filled": -10.035, "lowest empty": 1.509}, "ωB97M-V_dipole_D": 0.78, "ωB97M-V_SMD_solvation_energy_kJ_per_mol": -21.9, "B3LYP-D4_zero_point_energy_kJ_per_mol": 104.1, "symmetry_number": 1, "searched": {"relaxations by the learned potential": 132, "constitutions ranked by DFT": 2, "forms that DFT began to relax": 3}, "its_clusters_with_outer_waters": [{"hydrogen_bonds_given_to_the_outer_waters": 2, "hydrogen_bonds_taken_from_them": 2, "ωB97M-V_charge_on_them_e": -0.06, "ωB97M-V_chemical_potential_less_that_with_no_outer_waters_kJ_per_mol": 6.5}, {"hydrogen_bonds_given_to_the_outer_waters": 2, "hydrogen_bonds_taken_from_them": 2, "ωB97M-V_charge_on_them_e": -0.05, "ωB97M-V_chemical_potential_less_that_with_no_outer_waters_kJ_per_mol": 9.8}, {"hydrogen_bonds_given_to_the_outer_waters": 1, "hydrogen_bonds_taken_from_them": 2, "ωB97M-V_charge_on_them_e": -0.06, "ωB97M-V_chemical_potential_less_that_with_no_outer_waters_kJ_per_mol": 15.2}]}, {"species": "[Fe(NH₂OH)₂(H₂O)₄]³⁺", "spin": "sextet", "spins_tried": ["sextet"], "ωB97M-V_⟨S²⟩": 8.756, "coordination_number": 6, "shape": "octahedral", "opposite_each_other": ["H₂O and H₂O", "H₂O and O on N of NH₂OH", "H₂O and O on N of NH₂OH"], "bonds_to_the_centre": [{"donor": "O on N of NH₂OH", "B3LYP-D4_lengths_Å": [1.924, 1.94], "ωB97M-V_bond_orders": [0.48, 0.44]}, {"donor": "H₂O", "B3LYP-D4_lengths_Å": [2.083, 2.09, 2.109, 2.138], "ωB97M-V_bond_orders": [0.21, 0.22, 0.21, 0.18]}], "ωB97M-V_charges_e": {"Fe": 1.91, "NH₂OH, on average": 0.28, "H₂O, on average": 0.13}, "ωB97M-V_spin_on_the_centre": 4.31, "the_ligands'_movable_protons_are_on": {"amine N": 2}, "most_positive_proton": {"on": "O", "ωB97M-V_charge_e": 0.451, "B3LYP-D4_bond_length_Å": 0.973}, "ωB97M-V_levels_eV": {"highest filled": -11.239, "lowest empty": -1.767}, "ωB97M-V_dipole_D": 6.1, "ωB97M-V_SMD_solvation_energy_kJ_per_mol": -1799.4, "B3LYP-D4_zero_point_energy_kJ_per_mol": 492.4, "symmetry_number": 2, "searched": {"relaxations by the learned potential": 880, "constitutions ranked by DFT": 103, "forms that DFT began to relax": 18}, "other_forms": [{"form": "[Fe(NH₂OH)₂(H₂O)₅]³⁺", "spin": "sextet", "shape": "capped octahedral", "donors": {"O on N of NH₂OH": 2, "H₂O": 5}, "the_ligands'_movable_protons_are_on": {"amine N": 2}, "free_energy_above_it_with_no_outer_waters_kJ_per_mol": {"ωB97M-V": 36.0, "PBE0-D3(BJ)": 41.7, "r²SCAN-D4": 31.0, "LC-ωPBE-D3(BJ)": 45.3}}], "B3LYP-D4_harmonic_wavenumbers_cm⁻¹": "93i 51 59 85 91 114 121 128 136 141 148 153 175 183 185 194 269 278 289 297 310 352 366 394 422 430 441 452 467 598 611 647 664 1091 1106 1195 1196 1203 1212 1513 1525 1562 1566 1572 1572 1573 1580 1584 1584 3255 3301 3394 3399 3442 3442 3724 3724 3728 3730 3800 3802 3804 3808", "B3LYP-D4_atoms_Å": "Fe 0.000 0.000 0.000; N -1.803 -0.921 2.128; O -1.625 -0.722 0.774; H -2.790 -0.752 2.379; H -1.201 -0.273 2.671; N -1.431 -1.859 -1.695; O -0.489 -0.847 -1.657; H -0.973 -2.775 -1.838; H -1.967 -1.889 -0.803; O 0.432 0.818 1.928; O -0.815 1.883 -0.398; O 1.745 0.790 -0.818; O 1.131 -1.619 0.738; H -0.547 2.301 -1.235; H 2.432 0.170 -1.119; H 1.257 0.547 2.364; H 0.817 -2.502 0.474; H -1.562 -1.892 2.391; H 2.203 1.493 -0.325; H 2.086 -1.605 0.555; H -2.087 -1.699 -2.476; H 0.369 1.784 2.019; H -1.785 1.938 -0.362", "its_clusters_with_outer_waters": [{"hydrogen_bonds_given_to_the_outer_waters": 12, "hydrogen_bonds_taken_from_them": 3, "ωB97M-V_charge_on_them_e": 0.74, "B3LYP-D4_bonds_to_the_centre_Å": {"O on N of NH₂OH": [1.942, 1.976], "H₂O": [2.071, 2.078, 2.092, 2.125]}, "ωB97M-V_chemical_potential_less_that_with_no_outer_waters_kJ_per_mol": -61.0}], "the_first_cluster's_B3LYP-D4_atoms_Å": "Fe 0.000 0.000 0.000; N -2.152 -1.098 1.718; O -1.556 -1.063 0.469; H -3.080 -0.612 1.662; H -1.567 -0.581 2.395; N -1.237 -1.638 -2.082; O -0.106 -0.894 -1.759; H -0.940 -2.554 -2.479; H -1.784 -1.814 -1.215; O -0.077 0.819 1.908; O -1.087 1.615 -0.766; O 1.743 1.009 -0.485; O 1.322 -1.474 0.769; H -1.666 1.317 -1.529; H 2.526 0.451 -0.712; H 0.612 0.479 2.543; H 0.959 -2.398 0.638; H -2.238 -2.106 2.001; H 1.650 1.751 -1.140; H 2.198 -1.453 0.305; H -1.829 -1.083 -2.728; H -0.252 1.772 2.118; H -1.699 2.089 -0.135; O -1.926 -3.845 2.000; H -1.179 -3.940 1.363; H -2.646 -4.379 1.630; O 0.321 -3.915 0.359; H 0.915 -4.616 0.670; H 0.263 -4.038 -0.623; O 0.988 3.070 -1.997; H 0.103 2.768 -1.700; H 0.984 2.957 -2.960; O -2.640 0.705 -2.732; H -3.520 0.511 -2.307; H -2.824 1.299 -3.475; O 3.478 -1.028 -0.803; H 4.432 -1.165 -0.705; H 3.197 -1.468 -1.643; O 2.090 -2.060 -2.887; H 1.323 -1.518 -2.576; H 2.266 -1.771 -3.796; O -2.750 2.835 0.937; H -3.181 3.632 0.592; H -2.112 3.142 1.624; O -4.301 0.599 1.203; H -5.044 0.723 1.812; H -3.807 1.456 1.197; O -4.928 0.122 -1.436; H -5.158 -0.816 -1.521; H -4.749 0.258 -0.474; O 0.224 -4.036 -2.380; H 0.181 -4.866 -2.878; H 1.022 -3.557 -2.699; O -0.663 3.364 2.608; H -0.756 3.484 3.567; H -0.064 4.070 2.315; O 1.714 -0.508 3.360; H 2.590 -0.110 3.480; H 1.785 -1.047 2.543"}], "run_times": ["a search by a learned potential (OrbMol-v2, with a cheap continuum), with single points by B3LYP-D4 in C-PCM water in PySCF, 3 runs (3 to 24 atoms): 18 to 510 s each on 8 vCPUs (AMD EPYC).", "relaxation of the likeliest forms by B3LYP-D4 in C-PCM water, in PySCF, 5 runs (21 to 24 atoms): 319 to 911 s each on 8 vCPUs (AMD EPYC).", "a search by a learned potential (OrbMol-v2, with a cheap continuum), with single points and forces by B3LYP-D4 in C-PCM water in PySCF, 2 runs (24 atoms): 410 to 530 s each on 8 vCPUs (AMD EPYC).", "a search by a learned potential (OrbMol-v2, with a cheap continuum and a closed-shell stand-in for the centre), with single points and forces by B3LYP-D4 in C-PCM water in PySCF (24 atoms): 419 s on 8 vCPUs (AMD EPYC).", "relaxation of the likeliest forms by B3LYP-D4 in C-PCM water, in PySCF, 2 runs (3 to 5 atoms): 17 to 33 s each on 4 vCPUs (AMD EPYC).", "vibrations by B3LYP-D4 in C-PCM water, in PySCF, 2 runs (3 to 5 atoms): 5 to 11 s each on 4 vCPUs (AMD EPYC).", "def2-TZVPD single points in PySCF, in four functionals in SMD water, and in ωB97M-V also in C-PCM and a vacuum, 13 runs (3 to 26 atoms): 11 to 1,600 s each on 4 vCPUs (AMD EPYC, Intel Xeon).", "vibrations by B3LYP-D4 in C-PCM water, in PySCF, 6 runs (21 to 26 atoms): 416 to 922 s each on 16 vCPUs (AMD EPYC, Intel Xeon).", "a search of outer waters by a learned potential (OrbMol-v2, with a cheap continuum), 5 runs (41 to 59 atoms): 557 to 964 s each on 32 vCPUs (AMD EPYC).", "relaxation with outer waters by B3LYP-D4 in C-PCM water, in PySCF, 4 runs (41 to 57 atoms): 406 to 983 s each on 16 vCPUs (AMD EPYC, Intel Xeon).", "vibrations with outer waters by B3LYP-D4 in C-PCM water, in PySCF, 11 runs (41 to 59 atoms): 809 to 2,224 s each on 32 vCPUs (AMD EPYC, Intel Xeon).", "def2-TZVPD single points in PySCF, in three functionals in SMD water, 2 runs (57 to 59 atoms): 978 to 1,201 s each on 32 vCPUs (AMD EPYC).", "def2-TZVPD single points in PySCF, in three functionals in SMD water, 3 runs (41 atoms): 702 to 901 s each on 8 vCPUs (AMD EPYC, Intel Xeon).", "a search by a learned potential (OrbMol-v2, with a cheap continuum), with single points by B3LYP-D4 in C-PCM water in PySCF (26 atoms): 460 s on 16 vCPUs (AMD EPYC).", "relaxation of the likeliest forms by B3LYP-D4 in C-PCM water, in PySCF, 2 runs (26 atoms): 349 to 1,285 s each on 16 vCPUs (AMD EPYC, Intel Xeon).", "a search by a learned potential (OrbMol-v2, with a cheap continuum), with single points and forces by B3LYP-D4 in C-PCM water in PySCF, 2 runs (26 atoms): 559 to 672 s each on 16 vCPUs (AMD EPYC).", "a search by a learned potential (OrbMol-v2, with a cheap continuum and a closed-shell stand-in for the centre), with single points and forces by B3LYP-D4 in C-PCM water in PySCF (23 atoms): 557 s on 16 vCPUs (AMD EPYC).", "relaxation with outer waters by B3LYP-D4 in C-PCM water, in PySCF (59 atoms): 1,060 s on 32 vCPUs (AMD EPYC)."]}